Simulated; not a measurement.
{"formula": "V8N", "space_group": "P4_2/mnm", "property": "a calculation that gave no result", "of": {"calculation": "the Boltzmann equation for a metal", "settings": {"spin-orbit": false, "functional": "r2SCAN"}}, "method": {"name": "An attempt at harmonic phonons and their coupling to the electrons by linear response in r²SCAN, without spin–orbit coupling, and then at the Boltzmann equation", "program": "dft"}, "structure": {"cell": {"a": 8.678, "c": 2.959}, "sites": [["V", "4f", 0.1569, 0.1569, 0], ["V", "4f", 0.3877, 0.3877, 0], ["V", "8i", 0.1149, 0.6268, 0], ["N", "2a", 0, 0, 0]], "relaxed_in": "r²SCAN", "starting_structure": "a calculated one from the Materials Project"}, "ground_state": {"method": "r²SCAN", "program": "dft", "energy_above_hull_meV_per_atom": 0, "magnetic_order": "none"}, "notes_on_the_results": {"notes": ["It was stopped before it finished."]}, "run_times": {"this_calculation": ["r²SCAN single point, 2 runs (18 atoms): 8 s (40 k-points) and 34 s (384 k-points) on 4 vCPUs (AMD EPYC).", "r²SCAN relaxation (18 atoms, 162 k-points, 3 steps): 10 s on 16 vCPUs (AMD EPYC).", "r²SCAN DFPT electron–phonon coupling with its ground state, Boltzmann resistivity and Eliashberg equations, unfinished (18 atoms, 162 k-points, 6-point q-mesh): 20 h on 60 vCPUs (Intel Xeon).", "Together these used 1200 vCPU-hours."]}}